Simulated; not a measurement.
{"fragment": "CH2OH", "formula": "CH3O", "face": "PtSi(011)", "about": "Part of a network of reactions for the thermal atomic layer deposition of PtSi on itself. The slab was cut from the crystal at rev-vdW-DF2's lattice (a = 5.657, b = 3.626, c = 5.967 Å), and is 8.2 Å thick, with its lowest 50% of atoms held and Si outermost. In rev-vdW-DF2 it had the lowest surface energy of 37 endings of 9 low-index faces that aren't polar, each in its smallest cell, at chemical potentials midway between those of the film's equilibria with its two neighbouring solids. In rev-vdW-DF2's tests of this slab with Cl, CO and an adatom, a finer k-mesh than the energies' moved an energy of adsorption by up to 0.02 eV (1.4%), and more held layers by 0.11 eV (9.7%), where the percentages are of those energies' mean size.", "method": "Plane-wave PAW DFT. rev-vdW-DF2 made the structures and vibrations, from starts that learned potentials proposed, and r²SCAN+rVV10, optB88-vdW and RPBE are single points on those structures. optB88-vdW is close kin to rev-vdW-DF2, so their agreement shows little, and RPBE has no dispersion, so it binds large fragments too weakly. A star marks what is adsorbed. Each fragment is alone in its cell on a clean face, where a film that grows is crowded and rough. Energies are electronic, with no zero-point energy unless they say so. The slab is Pt48Si48, with its lowest 48 atoms held, in a cell of 1.58 nm² by 25 Å, with a dipole correction. Its k-mesh is 2×2 shifted for structures and 2×2 shifted for energies, which are extrapolated from a Gaussian smearing of 0.2 eV. Each energy had a search for lower electronic states. rev-vdW-DF2's also tested for a magnet, and the other methods have spin only where it found one. Free molecules and solids were relaxed in rev-vdW-DF2 too, in cells and meshes of their own, and each method has one cutoff for them and the slab. Atoms count as bonded within 1.22 times the sum of their covalent radii plus 0.1 Å, and hollows of different stacking aren't told apart. Wavenumbers are with the slab held still, so by the reduced mass the stretch of a bond to one of its atoms is too low, by up to about half where that atom is much the lighter.", "search": "The learned potential PET-MAD relaxed 40 starts, which were made by docking it at random sites. It then tried 16 changes to the lowest. Another learned potential relaxed 96 more starts. DFT relaxed 5 of the proposed structures.", "known_errors": ["Against 9 binding energies of H, O and small molecules on Ru, Rh and Ir, derived from measurements, the mean absolute error was 0.33 eV (29% of the mean size) in rev-vdW-DF2, 0.49 (43%) in r²SCAN+rVV10, 0.33 (29%) in optB88-vdW and 0.29 (25%) in RPBE. In rev-vdW-DF2, all of them were too strong. RPBE's error is mostly that of NH₃ and two alkanes, which it binds too weakly or not at all. In rev-vdW-DF2, 7 differences between them of over 0.2 eV (0.61 on average) were 25% off, and 100% had the right sign. So rev-vdW-DF2 missed our pass mark (0.2 eV and 25%, with differences under 50% off and 85% right in sign). Trends between faces are barely tested. No measured case had a halogen, a precursor or a large ligand, or was on Mo or a compound.", "A random 75 early fragments were searched again, about three times as hard and from another seed. In rev-vdW-DF2 that found a state over 0.1 eV lower (3% of a mean formation energy) in 6 of them, by at most 0.8 eV. The larger ones among them had had about 50 to 65 starts on PET-MAD, where later ones have 112."], "formation_energy_eV": {"reaction": "CH4(g) + H2O(g) → CH2OH* + 1.5 H2(g)", "rev-vdW-DF2": 0.52, "r²SCAN+rVV10": 0.47, "optB88-vdW": 0.48, "RPBE": 1.04, "range": "0.57 eV, 91% of their mean size (0.05 eV without RPBE)", "signs": "agree"}, "in_rev-vdW-DF2": {"bonded": "C to 1 Si", "bonds_to_the_slab_Å": {"C1–Si(s)": [1.93]}, "own_bonds_Å": {"C1–H2": 1.11, "C1–H3": 1.1, "C1–O4": 1.42, "O4–H5": 0.98}, "bader_charge_e": -0.56, "bader_charges_e": {"C1": -0.14, "H2": 0.03, "H3": 0.04, "O4": -1.04, "H5": 0.54}, "work_function_eV": {"clean": 5.07, "with_it": 5.08}, "largest_move_of_a_slab_atom_Å": 0.06, "poses_and_their_eV_above_it_on_the_structures_mesh": [["C to 1 Si", 0.0], ["C to 1 Si", 0.03]], "structure_Å": "C1 0.00 0.00 1.81; H2 -1.10 0.04 1.94; H3 0.38 -0.85 2.40; O4 0.64 1.17 2.29; H5 0.32 1.93 1.76; Si(s) 0.37 -0.34 -0.05"}, "run_times": ["a search for a fragment's poses with the learned potential PET-MAD (101 atoms): 190 s on 16 vCPUs (AMD EPYC).", "relaxations with a learned potential, and not DFT (101 atoms): 11 s on one shared H100.", "rev-vdW-DF2 relaxation of a slab, 6 runs (96 to 101 atoms): 43 to 541 s each on 16 vCPUs (AMD EPYC, Intel Xeon).", "rev-vdW-DF2 single point on a slab, with a search for lower electronic states, 3 runs (96 to 101 atoms): 25 to 337 s each on 16 vCPUs (AMD EPYC).", "r²SCAN+rVV10 single point on a slab, with a search for lower electronic states, 2 runs (96 to 101 atoms): 137 to 233 s each on 16 vCPUs (AMD EPYC, Intel Xeon).", "optB88-vdW single point on a slab, with a search for lower electronic states, 2 runs (96 to 101 atoms): 42 to 54 s each on 16 vCPUs (AMD EPYC).", "RPBE single point on a slab, with a search for lower electronic states, 2 runs (96 to 101 atoms): 25 to 32 s each on 16 vCPUs (AMD EPYC).", "rev-vdW-DF2 force constants of an adsorbate by finite differences in the DFT code (101 atoms): 706 s on 16 vCPUs (AMD EPYC)."]}